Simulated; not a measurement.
{"material": "amorphous Be₀.₅Si₀.₅O₁.₀₉N₀.₂₇ on monolayer MoS₂", "family": "amorphous insulators on monolayer channels", "design": {"channel": "MoS2", "host": "Be", "guest": "Si", "share": 0.5, "nitrogen": 0.2}, "what": "one periodic stack of amorphous Be₀.₅Si₀.₅O₁.₀₉N₀.₂₇ and monolayer MoS₂, with two interfaces", "formula": "Be31Mo12H8N18O70S24Si31", "method": "A stack is periodic, with one perfect trigonal prismatic sheet of 12 formula units between the two faces of a film of the insulator. The film was melted and quenched alone by the learned potential PET-MAD, with every mass set to 25 u, and four hydrogens on each face, which extra anions balance (two H₂O in an oxide). Restraints kept it within 21 Å, the anions apart, and each hydrogen on an anion near its face. That potential, with D3's dispersion, laid the sheet on the film and set the stack's height. Then r²SCAN+rVV10 relaxed its atoms for up to about eight steps at Γ, and r²SCAN at one other k-point lined up the sheet and the film's middle by the potentials at their atoms. The insulator's edges are medians over 6 cells of the glass alone, which PET-MAD quenched and r²SCAN relaxed. They are from PBE0 with 1/ε∞ of exact exchange, in one snapshot of PET-MAD's zero-point and 300 K vibrations. The sheet is cut from the 2H crystal, as r²SCAN+rVV10 relaxes that. Its edges are the free sheet's in HSE06, each moved as spin–orbit coupling moves r²SCAN's. The code is our DFT code, but for the crystal, the spin–orbit shifts and the glass's ε∞, which are VASP's.", "check_against_measurements": {"summary": "This method failed its check, against 20 barriers for holes by photoemission on MoS₂ and WS₂ of one or more layers. A change of insulator was 1.31 eV off (root mean square), where 0.5 was allowed and predicting no change gives 1.28. The values were 1.0 eV off, and the worst, one each of TiO₂ and ZnO, 2.5 eV. Three changes of channel on silica were 0.95 eV off, against 0.57. Six conduction edges by internal photoemission were from 0.4 eV too low to 1.4 eV too high. These figures are from before hydrogen was tethered to the anions in the melt. The channel's gap, which the barrier for electrons subtracts, is unchecked, as are the density, the permittivity and the bonds.", "properties": {}}, "caveats": ["The barriers rest on the dipoles of the film's faces, which the potential and the assumed amount of hydrogen set, and the standard errors leave that out. The potential feels no long-range field, and nothing keeps a film unpolarised. So a stack's barriers are for the film's middle, between faces whose own can differ by 2 eV. An insulator that is grown on a sheet may meet it quite differently, and its screening of the sheet's gap isn't included.", "A stack has a gap if r²SCAN gives it over 0.3 eV at its one k-point. The others are averaged in, and the mean is unsound if they are the majority.", "By our own rule, a cell is partly crystallised if its cations' strongest Bragg peak is over half a perfect crystal's. Glassy ones have 0.15 to 0.4 of it, and some lie between.", "The hybrid's gaps of these glasses can miss those of real films by about 2 eV either way. Silica's is 9.9 eV against a measured 8.9 (Afanas'ev and Stesmans, 2000).", "The quick quench leaves defects in some films, such as molecules of water, or silicon with under four anions."], "against_photoemission": "This very pair wasn't compared. In the check's SiO₂ on monolayer MoS₂, the insulator's conduction edge over the channel's valence edge is 1.41 eV above one group's measured value. In the check's SiO₂ on multilayer MoS₂, the insulator's conduction edge over the channel's valence edge is 0.97 eV above one group's measured value. Nitrogen moves the valence edge, and this design may miss by another amount.", "this_stack": {"electron_barrier_ev": 3.497, "hole_barrier_ev": 1.807, "r2scan_gap_at_one_k_point_ev": 1.615}, "mean_of_all_stacks": {"electron_barrier_ev": 2.766, "hole_barrier_ev": 2.542, "percent_with_a_gap": 87.5}, "partly_crystallised": false, "strongest_bragg_peak_of_the_cations": 0.171, "closest_pair_across_without_hydrogen": {"atoms": "S–O", "angstrom": 2.9}, "hydrogens_on_no_anion": 0, "oxygens_with_two_or_more_hydrogens": 0, "silicons_with_under_four_anions": 1, "quench_ps": 14.4, "structure_from_learned_potential": {"lattice_angstrom": [[11.0, 0.0, 0.0], [-5.5, 9.526, 0.0], [0.0, 0.0, 27.943]], "sites_fractional": [["Mo", 0.1746, 0.6708, 0.0583], ["S", 0.8415, 0.3372, 0.0025], ["S", 0.8403, 0.336, 0.1134], ["Mo", 0.3409, 0.0048, 0.0577], ["S", 0.0094, 0.6728, 0.0036], ["S", 0.0077, 0.671, 0.1142], ["Mo", 0.1737, 0.1702, 0.0577], ["S", 0.8419, 0.8376, 0.0022], ["S", 0.8395, 0.8375, 0.1134], ["Mo", 0.3406, 0.503, 0.0572], ["S", 0.0077, 0.1707, 0.0022], ["S", 0.0071, 0.1703, 0.1133], ["Mo", 0.5083, 0.8375, 0.0573], ["S", 0.1733, 0.5042, 0.0023], ["S", 0.1748, 0.5035, 0.1135], ["Mo", 0.5074, 0.3364, 0.0576], ["S", 0.1737, 0.0038, 0.0023], ["S", 0.175, 0.0055, 0.1137], ["Mo", 0.6744, 0.6697, 0.0574], ["S", 0.3408, 0.336, 0.0018], ["S", 0.3409, 0.3372, 0.113], ["Mo", 0.8408, 0.0044, 0.0576], ["S", 0.5078, 0.6701, 0.0015], ["S", 0.5076, 0.6693, 0.1124], ["Mo", 0.6738, 0.1699, 0.0575], ["S", 0.3403, 0.8374, 0.0022], ["S", 0.3418, 0.8389, 0.113], ["Mo", 0.8411, 0.5036, 0.0583], ["S", 0.5073, 0.1703, 0.002], ["S", 0.508, 0.1707, 0.1131], ["Mo", 0.0082, 0.8385, 0.0585], ["S", 0.6748, 0.5029, 0.0023], ["S", 0.6734, 0.5035, 0.1134], ["Mo", 0.0075, 0.3366, 0.0579], ["S", 0.6748, 0.0043, 0.0017], ["S", 0.6745, 0.0044, 0.113], ["N", 0.525, 0.4592, 0.5128], ["Si", 0.5091, 0.5255, 0.5656], ["O", 0.8228, 0.3155, 0.7416], ["N", 0.9384, 0.6635, 0.5922], ["Si", 0.9462, 0.6092, 0.648], ["O", 0.518, 0.7301, 0.7843], ["O", 0.7876, 0.2768, 0.4267], ["O", 0.8937, 0.5451, 0.9119], ["O", 0.3983, 0.4921, 0.431], ["Be", 0.064, 0.7672, 0.4647], ["Be", 0.6931, 0.0017, 0.6792], ["O", 0.7545, 0.7189, 0.757], ["Si", 0.6959, 0.5221, 0.4931], ["O", 0.0081, 0.0488, 0.4048], ["Be", 0.0347, 0.6444, 0.5565], ["Be", 0.8578, 0.3568, 0.2862], ["Be", 0.2779, 0.5842, 0.5861], ["O", 0.2763, 0.0638, 0.7857], ["Si", 0.3936, 0.3771, 0.4709], ["Si", 0.0297, 0.1173, 0.3537], ["O", 0.0814, 0.0311, 0.3167], ["N", 0.3545, 0.4951, 0.5809], ["Si", 0.7471, 0.9451, 0.3259], ["Be", 0.458, 0.5292, 0.3755], ["O", 0.6883, 0.9087, 0.7195], ["O", 0.6713, 0.9368, 0.2757], ["O", 0.843, 0.6656, 0.8416], ["O", 0.2756, 0.2947, 0.2712], ["O", 0.8911, 0.8758, 0.5872], ["O", 0.6976, 0.1581, 0.5147], ["N", 0.1726, 0.4757, 0.6502], ["O", 0.633, 0.9057, 0.3675], ["O", 0.5041, 0.8089, 0.202], ["Si", 0.0273, 0.4175, 0.6117], ["O", 0.8211, 0.6177, 0.6788], ["Be", 0.5497, 0.3441, 0.7746], ["Si", 0.8353, 0.4332, 0.7787], ["O", 0.62, 0.2252, 0.6789], ["O", 0.6278, 0.479, 0.8868], ["Be", 0.9686, 0.8732, 0.3211], ["O", 0.9888, 0.1129, 0.508], ["O", 0.1115, 0.9405, 0.6474], ["O", 0.4314, 0.2727, 0.7334], ["O", 0.6972, 0.556, 0.4368], ["Be", 0.7756, 0.7314, 0.456], ["N", 0.1602, 0.9996, 0.4755], ["O", 0.4193, 0.5134, 0.8424], ["O", 0.615, 0.3289, 0.3805], ["Be", 0.3089, 0.2106, 0.8076], ["O", 0.3682, 0.4762, 0.747], ["O", 0.6738, 0.7795, 0.4393], ["O", 0.7813, 0.2759, 0.3299], ["Be", 0.3363, 0.5884, 0.4416], ["O", 0.3198, 0.334, 0.6617], ["N", 0.9671, 0.261, 0.5883], ["O", 0.9904, 0.0792, 0.6476], ["Si", 0.0873, 0.5199, 0.5056], ["Si", 0.777, 0.3499, 0.3775], ["Si", 0.0126, 0.6122, 0.332], ["Si", 0.136, 0.1159, 0.5129], ["Be", 0.9639, 0.2175, 0.5346], ["Be", 0.2399, 0.1839, 0.3137], ["N", 0.5835, 0.6654, 0.2657], ["N", 0.1804, 0.6577, 0.3537], ["O", 0.3999, 0.7607, 0.2893], ["Be", 0.5038, 0.4325, 0.8559], ["O", 0.703, 0.4591, 0.7606], ["O", 0.9556, 0.355, 0.4992], ["Si", 0.292, 0.4372, 0.8021], ["O", 0.9917, 0.5629, 0.7772], ["Si", 0.8235, 0.7132, 0.5704], ["O", 0.024, 0.8621, 0.7876], ["O", 0.2139, 0.5465, 0.4732], ["O", 0.3316, 0.9334, 0.6087], ["Si", 0.7881, 0.2889, 0.6832], ["Be", 0.6642, 0.6715, 0.3136], ["O", 0.5768, 0.5271, 0.6946], ["Be", 0.1435, 0.6237, 0.7865], ["Be", 0.3784, 0.6371, 0.7539], ["O", 0.416, 0.0223, 0.4992], ["O", 0.2511, 0.2794, 0.4991], ["Si", 0.583, 0.8446, 0.4212], ["O", 0.9487, 0.7867, 0.432], ["O", 0.9285, 0.3074, 0.2461], ["O", 0.3293, 0.7088, 0.7163], ["O", 0.3681, 0.2061, 0.341], ["Si", 0.4449, 0.211, 0.3885], ["Be", 0.6781, 0.5802, 0.6506], ["O", 0.3576, 0.7207, 0.6226], ["O", 0.7848, 0.3966, 0.8344], ["Be", 0.0538, 0.4587, 0.259], ["Be", 0.0358, 0.9552, 0.435], ["Be", 0.4896, 0.6828, 0.8405], ["Be", 0.7232, 0.5821, 0.7255], ["Be", 0.9228, 0.6925, 0.3881], ["Si", 0.7811, 0.5155, 0.8703], ["N", 0.1277, 0.713, 0.6667], ["N", 0.6584, 0.6062, 0.5973], ["O", 0.3521, 0.5334, 0.341], ["O", 0.1973, 0.4927, 0.2777], ["Be", 0.3421, 0.1027, 0.7338], ["Be", 0.3085, 0.8386, 0.7328], ["Be", 0.5071, 0.0719, 0.6747], ["O", 0.7458, 0.4087, 0.5012], ["O", 0.2382, 0.5516, 0.7949], ["N", 0.797, 0.6879, 0.5117], ["Si", 0.5546, 0.0025, 0.5082], ["O", 0.6019, 0.5609, 0.3544], ["N", 0.7917, 0.8884, 0.814], ["N", 0.9038, 0.4341, 0.649], ["Si", 0.789, 0.2964, 0.4839], ["O", 0.4648, 0.3096, 0.8208], ["Be", 0.2664, 0.7447, 0.4011], ["Si", 0.6818, 0.8252, 0.7655], ["O", 0.4223, 0.2776, 0.4369], ["Si", 0.419, 0.3984, 0.7053], ["O", 0.5881, 0.9613, 0.4561], ["O", 0.0001, 0.7599, 0.3389], ["Si", 0.1782, 0.9025, 0.8058], ["O", 0.8137, 0.157, 0.671], ["O", 0.1833, 0.9022, 0.8634], ["N", 0.1141, 0.5497, 0.5666], ["O", 0.8037, 0.8279, 0.3239], ["Si", 0.5374, 0.7887, 0.2571], ["Be", 0.9256, 0.1621, 0.6335], ["O", 0.1579, 0.2714, 0.3446], ["O", 0.2103, 0.2727, 0.8088], ["O", 0.395, 0.0541, 0.4076], ["N", 0.3442, 0.9814, 0.702], ["O", 0.5145, 0.7827, 0.8784], ["N", 0.5287, 0.8974, 0.5533], ["Si", 0.3031, 0.9857, 0.4571], ["Be", 0.275, 0.4144, 0.6289], ["O", 0.2318, 0.7987, 0.7828], ["Si", 0.8634, 0.7846, 0.8051], ["N", 0.8741, 0.5303, 0.3765], ["O", 0.1509, 0.0838, 0.5693], ["Si", 0.4551, 0.8885, 0.6038], ["O", 0.0364, 0.6394, 0.4991], ["N", 0.9674, 0.5244, 0.2813], ["O", 0.5541, 0.9692, 0.6517], ["Si", 0.2826, 0.6225, 0.3171], ["Si", 0.2374, 0.6426, 0.6661], ["O", 0.407, 0.7331, 0.4151], ["Si", 0.2255, 0.8953, 0.6542], ["Be", 0.2432, 0.3915, 0.3066], ["O", 0.8838, 0.0967, 0.3324], ["Be", 0.6772, 0.5015, 0.3852], ["Si", 0.0353, 0.9991, 0.6113], ["O", 0.2144, 0.8174, 0.4389], ["H", 0.9254, 0.219, 0.2467], ["H", 0.3559, 0.3235, 0.2513], ["H", 0.5068, 0.5674, 0.2571], ["H", 0.4411, 0.844, 0.1965], ["H", 0.879, 0.4671, 0.9318], ["H", 0.2475, 0.8823, 0.8803], ["H", 0.7954, 0.9499, 0.8411], ["H", 0.5028, 0.7534, 0.9112]]}, "structure_after_r2scan": {"lattice_angstrom": [[11.0, 0.0, 0.0], [-5.5, 9.526, 0.0], [0.0, 0.0, 27.943]], "sites_fractional": [["Mo", 0.2465, 0.737, 0.0587], ["S", 0.9134, 0.4028, 0.0038], ["S", 0.9135, 0.4037, 0.115], ["Mo", 0.4134, 0.071, 0.0584], ["S", 0.08, 0.737, 0.003], ["S", 0.0803, 0.7376, 0.1148], ["Mo", 0.2468, 0.2372, 0.0588], ["S", 0.914, 0.9044, 0.0027], ["S", 0.9136, 0.9035, 0.1145], ["Mo", 0.4138, 0.5706, 0.0588], ["S", 0.0801, 0.2373, 0.0031], ["S", 0.0802, 0.2368, 0.1149], ["Mo", 0.5803, 0.9035, 0.0586], ["S", 0.2467, 0.5702, 0.003], ["S", 0.2474, 0.5708, 0.1148], ["Mo", 0.5804, 0.404, 0.0589], ["S", 0.2467, 0.0709, 0.0026], ["S", 0.247, 0.0705, 0.1145], ["Mo", 0.7472, 0.737, 0.0584], ["S", 0.4138, 0.4039, 0.0029], ["S", 0.4135, 0.404, 0.1148], ["Mo", 0.9134, 0.0705, 0.0589], ["S", 0.58, 0.7368, 0.0026], ["S", 0.582, 0.7371, 0.1141], ["Mo", 0.7462, 0.2362, 0.0592], ["S", 0.4132, 0.9035, 0.0026], ["S", 0.4135, 0.905, 0.114], ["Mo", 0.9134, 0.5707, 0.0591], ["S", 0.5809, 0.2379, 0.0029], ["S", 0.5795, 0.2367, 0.1148], ["Mo", 0.0805, 0.904, 0.0586], ["S", 0.7467, 0.5701, 0.0032], ["S", 0.7469, 0.571, 0.1149], ["Mo", 0.0807, 0.4038, 0.0591], ["S", 0.7468, 0.0705, 0.003], ["S", 0.7462, 0.0693, 0.115], ["N", 0.5085, 0.4449, 0.5138], ["Si", 0.4944, 0.514, 0.566], ["O", 0.812, 0.3063, 0.7425], ["N", 0.9247, 0.6498, 0.5916], ["Si", 0.9339, 0.5988, 0.6477], ["O", 0.5078, 0.7215, 0.7836], ["O", 0.7694, 0.2595, 0.4273], ["O", 0.8982, 0.5556, 0.9103], ["O", 0.3791, 0.4695, 0.4305], ["Be", 0.0373, 0.7388, 0.4627], ["Be", 0.68, 0.9914, 0.6774], ["O", 0.7438, 0.711, 0.7558], ["Si", 0.6784, 0.5042, 0.4934], ["O", 0.9737, 0.0243, 0.4041], ["Be", 0.0177, 0.6273, 0.5554], ["Be", 0.8381, 0.3378, 0.2864], ["Be", 0.2701, 0.5813, 0.5824], ["O", 0.2706, 0.0558, 0.7863], ["Si", 0.3779, 0.3599, 0.4719], ["Si", 0.0005, 0.0943, 0.353], ["O", 0.0595, 0.0106, 0.3176], ["N", 0.3411, 0.4872, 0.5809], ["Si", 0.7213, 0.9186, 0.323], ["Be", 0.4364, 0.5034, 0.3746], ["O", 0.671, 0.8955, 0.7174], ["O", 0.6435, 0.9074, 0.2729], ["O", 0.8342, 0.6616, 0.84], ["O", 0.2526, 0.2721, 0.2719], ["O", 0.8764, 0.8611, 0.5863], ["O", 0.6742, 0.1357, 0.5142], ["N", 0.1569, 0.4622, 0.652], ["O", 0.6093, 0.8798, 0.3655], ["O", 0.4597, 0.7684, 0.202], ["Si", 0.0157, 0.4059, 0.6122], ["O", 0.8101, 0.6095, 0.6786], ["Be", 0.5412, 0.3349, 0.7742], ["Si", 0.8277, 0.4271, 0.7789], ["O", 0.6079, 0.2131, 0.6802], ["O", 0.6245, 0.4735, 0.8877], ["Be", 0.9472, 0.8523, 0.3202], ["O", 0.97, 0.0973, 0.5081], ["O", 0.0975, 0.9281, 0.6468], ["O", 0.421, 0.2636, 0.7334], ["O", 0.677, 0.5364, 0.437], ["Be", 0.7537, 0.711, 0.4552], ["N", 0.1405, 0.9881, 0.4739], ["O", 0.4162, 0.5069, 0.8417], ["O", 0.5948, 0.3076, 0.3806], ["Be", 0.3031, 0.2029, 0.8087], ["O", 0.358, 0.4669, 0.7468], ["O", 0.6508, 0.759, 0.4394], ["O", 0.7638, 0.2565, 0.3304], ["Be", 0.3145, 0.5644, 0.44], ["O", 0.3093, 0.3259, 0.661], ["N", 0.957, 0.249, 0.5893], ["O", 0.9709, 0.0602, 0.6479], ["Si", 0.0681, 0.499, 0.5053], ["Si", 0.7573, 0.3305, 0.3778], ["Si", 0.9902, 0.5907, 0.3317], ["Si", 0.1181, 0.1019, 0.5123], ["Be", 0.9471, 0.2023, 0.5356], ["Be", 0.2151, 0.1667, 0.3163], ["N", 0.5565, 0.6363, 0.2648], ["N", 0.1559, 0.6335, 0.3545], ["O", 0.3758, 0.7362, 0.2904], ["Be", 0.5004, 0.4257, 0.8559], ["O", 0.6947, 0.4517, 0.7608], ["O", 0.9345, 0.3344, 0.5007], ["Si", 0.2855, 0.4292, 0.8025], ["O", 0.9848, 0.5558, 0.7767], ["Si", 0.809, 0.6984, 0.5696], ["O", 0.0155, 0.8561, 0.7854], ["O", 0.191, 0.5236, 0.4713], ["O", 0.3185, 0.9234, 0.6083], ["Si", 0.7768, 0.279, 0.6839], ["Be", 0.642, 0.6463, 0.3122], ["O", 0.5662, 0.5172, 0.6947], ["Be", 0.1368, 0.6162, 0.7867], ["Be", 0.3679, 0.6276, 0.7535], ["O", 0.3933, 0.0016, 0.4979], ["O", 0.2332, 0.2662, 0.4993], ["Si", 0.5605, 0.8232, 0.4198], ["O", 0.9279, 0.7679, 0.4309], ["O", 0.9055, 0.2847, 0.2463], ["O", 0.3174, 0.6984, 0.7162], ["O", 0.3436, 0.2005, 0.3459], ["Si", 0.4253, 0.1942, 0.3906], ["Be", 0.6672, 0.5726, 0.6507], ["O", 0.3422, 0.7089, 0.6227], ["O", 0.7815, 0.3941, 0.835], ["Be", 0.0299, 0.4367, 0.2592], ["Be", 0.0116, 0.9373, 0.4347], ["Be", 0.4813, 0.6746, 0.8398], ["Be", 0.7127, 0.5727, 0.7252], ["Be", 0.9008, 0.674, 0.3869], ["Si", 0.7784, 0.5149, 0.8702], ["N", 0.115, 0.7023, 0.6667], ["N", 0.6442, 0.5946, 0.5973], ["O", 0.3283, 0.5086, 0.3414], ["O", 0.1731, 0.4702, 0.2782], ["Be", 0.3333, 0.0937, 0.7338], ["Be", 0.2978, 0.8289, 0.7323], ["Be", 0.4944, 0.061, 0.6732], ["O", 0.7257, 0.3887, 0.5023], ["O", 0.231, 0.5437, 0.7957], ["N", 0.782, 0.6707, 0.5111], ["Si", 0.5312, 0.9807, 0.506], ["O", 0.5819, 0.5393, 0.354], ["N", 0.7829, 0.8838, 0.8116], ["N", 0.8908, 0.4232, 0.6492], ["Si", 0.7681, 0.2761, 0.4845], ["O", 0.4602, 0.302, 0.821], ["Be", 0.2433, 0.7234, 0.4015], ["Si", 0.6703, 0.8166, 0.7639], ["O", 0.4126, 0.2583, 0.4414], ["Si", 0.4079, 0.3887, 0.7048], ["O", 0.5659, 0.9431, 0.4534], ["O", 0.9797, 0.7399, 0.338], ["Si", 0.1678, 0.8941, 0.8052], ["O", 0.8022, 0.1469, 0.6717], ["O", 0.1649, 0.8897, 0.8627], ["N", 0.1011, 0.5368, 0.5658], ["O", 0.7809, 0.8038, 0.3215], ["Si", 0.5079, 0.7575, 0.2565], ["Be", 0.9142, 0.1507, 0.6345], ["O", 0.1269, 0.2498, 0.3444], ["O", 0.2047, 0.2648, 0.8102], ["O", 0.3709, 0.0336, 0.4065], ["N", 0.3327, 0.9712, 0.7014], ["O", 0.5039, 0.7763, 0.877], ["N", 0.5018, 0.8712, 0.5506], ["Si", 0.2787, 0.9667, 0.4563], ["Be", 0.2607, 0.4057, 0.6289], ["O", 0.2229, 0.7911, 0.7826], ["Si", 0.8547, 0.7801, 0.8032], ["N", 0.8517, 0.5109, 0.376], ["O", 0.1351, 0.0708, 0.5689], ["Si", 0.439, 0.8749, 0.6023], ["O", 0.0134, 0.6154, 0.498], ["N", 0.945, 0.5049, 0.2805], ["O", 0.5431, 0.9608, 0.6488], ["Si", 0.2584, 0.5982, 0.3182], ["Si", 0.2228, 0.6299, 0.6662], ["O", 0.3845, 0.7109, 0.4147], ["Si", 0.2125, 0.8845, 0.6539], ["Be", 0.2173, 0.3685, 0.3065], ["O", 0.8572, 0.0711, 0.3283], ["Be", 0.6579, 0.4815, 0.3852], ["Si", 0.0194, 0.9845, 0.6106], ["O", 0.1904, 0.7974, 0.4386], ["H", 0.9045, 0.1981, 0.2519], ["H", 0.3401, 0.3032, 0.2559], ["H", 0.4776, 0.5376, 0.2579], ["H", 0.3839, 0.7882, 0.201], ["H", 0.897, 0.4824, 0.9297], ["H", 0.228, 0.872, 0.8813], ["H", 0.7895, 0.9493, 0.8379], ["H", 0.4968, 0.7529, 0.9103]]}, "definitions": "The barrier for holes is the channel's valence edge less the insulator's, and that for electrons is the insulator's conduction edge less the channel's. By our own rule, the glass's valence edge passes over one filled level for every 20 anions, which in oxides usually puts it 0.2 to 0.7 eV under the highest, and with nitrogen can put it further. Its conduction edge passes over up to as many empty levels that are spread over fewer than ten atoms.", "run_times": ["r²SCAN and HSE06 on the channel in our DFT code, 2 runs (3 to 12 atoms): 8 to 30 s each on 16 vCPUs (AMD EPYC, Intel Xeon).", "melt, quench and vibrations of the glass with PET-MAD, 6 runs (132 atoms): 3,693 to 4,147 s each on 4 vCPUs (AMD EPYC).", "r²SCAN relaxation of the glass in our DFT code, 6 runs (132 atoms): 195 to 330 s each on 16 vCPUs (AMD EPYC, Intel Xeon).", "levels of the glass in our DFT code, once with HSE06 and twice with dielectric-dependent PBE0, 6 runs (132 atoms): 140 to 276 s each on 16 vCPUs (AMD EPYC, Intel Xeon).", "melt and quench of the film with PET-MAD, 16 runs (158 atoms): 1,900 to 3,773 s each on 4 vCPUs (AMD EPYC, Intel Xeon).", "relaxation of the sheet on the film with PET-MAD and D3, 16 runs (194 atoms): 597 to 996 s each on 4 vCPUs (AMD EPYC).", "r²SCAN+rVV10 relaxation of the stack in our DFT code, 16 runs (194 atoms): 61 to 322 s each on 16 vCPUs (AMD EPYC, Intel Xeon)."]}